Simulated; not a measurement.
{"fragment": "SiH2Cl", "formula": "SiH2Cl", "covered_by": "Si*, 21 in the cell, or 16.9 a nm²", "face": "tetragonal MoSi₂(112)", "about": "Part of a network of reactions for the thermal atomic layer deposition of MoSi2 on itself. The slab was cut from the crystal at rev-vdW-DF2's lattice (a = 3.215, c = 7.867 Å), and is 8.3 Å thick, with its lowest 57% of atoms held and Si outermost. In rev-vdW-DF2 it had the lowest surface energy of 19 endings of 9 low-index faces that aren't polar, each in its smallest cell, at chemical potentials midway between those of the film's equilibria with its two neighbouring solids. In rev-vdW-DF2's tests of this slab with Cl, CO and an adatom, a finer k-mesh than the energies' moved an energy of adsorption by up to 0.02 eV (1.8%), a wider cell (where the site was the same) by 0.03 eV (2.3%), and more held layers by 0.09 eV (7.4%), where the percentages are of those energies' mean size. Its outer atoms shift off their symmetric places, in patterns that lie within 0.02 eV a cell of one another. The film is taken to be this form of the crystal, though it may grow in another, or be amorphous.", "method": "Plane-wave PAW DFT in our DFT code. rev-vdW-DF2 made the structures and vibrations, from starts that learned potentials proposed, and r²SCAN+rVV10, optB88-vdW and RPBE are single points on those structures. optB88-vdW is close kin to rev-vdW-DF2, so their agreement shows little. RPBE has no dispersion, so it binds large fragments too weakly, to the slab and to each other. A star marks what is adsorbed. Energies are electronic, with no zero-point energy unless they say so. PET-MAD ran with D3 dispersion. The slab is Mo24Si60, with its lowest 48 atoms held, in a cell of 1.24 nm² by 27.5 Å, with a dipole correction. Its k-mesh is 2×2 shifted for structures and 3×3 for energies, which are extrapolated from a Gaussian smearing of 0.2 eV. Each energy had a search for lower electronic states. rev-vdW-DF2's also tested for a magnet, and the other methods have spin only where it found one. In a bond or a structure the slab's atoms are marked (s) and the layer's (l), and z is from the slab's highest atom under the layer alone. Atoms count as bonded within 1.22 times the sum of their covalent radii plus 0.1 Å, and hollows of different stacking aren't told apart. Wavenumbers are with the slab held still, so by the reduced mass the stretch of a bond to one of its atoms is too low, by up to about half where that atom is much the lighter. The layer is held still too, so the stretch of a heavy atom's bond to one of its light atoms can be several times too low. The layer serves as the surface. Its atoms stay near their places in the lowest arrangement found in which all touch the slab, and none of the slab's moves by over about 1.8 Å. Each energy is taken against that layer alone. Whatever the equation names is added to the whole layer. Whether such a layer would form, or last at a process's temperature, isn't tested here.", "the_layer_alone_in_rev-vdW-DF2": {"copies_by_their_bonds": {"Si to 1 Si": 10, "Si to 1 Mo and 2 Si": 5, "Si to 1 Mo and 3 Si": 2, "no bond to the slab": 2, "Si to 1 Mo and 1 Si": 1, "Si to 1 Mo and 4 Si": 1}, "contacts_of_bonding_length_between_copies": {"Si–Si": 33}, "it_rebuilds_the_face": "It moves atoms of the slab by up to about 1.6 Å."}, "known_errors": ["Against 9 binding energies of H, O and small molecules on Ru, Rh and Ir, derived from measurements, the mean absolute error was 0.33 eV (29% of the mean size) in rev-vdW-DF2, 0.49 (43%) in r²SCAN+rVV10, 0.33 (29%) in optB88-vdW and 0.29 (25%) in RPBE. In rev-vdW-DF2, all of them were too strong. RPBE's error is mostly that of NH₃ and two alkanes, which it binds too weakly or not at all. In rev-vdW-DF2, 7 differences between them of over 0.2 eV (0.61 on average) were 25% off, and 100% had the right sign. So rev-vdW-DF2 missed our pass mark (0.2 eV and 25%, with differences under 50% off and 85% right in sign). Trends between faces are barely tested. No measured case had a halogen, a precursor or a large ligand, or was on Mo or a compound.", "That check is of clean faces. Among spectators only two values were checked, water's binding among O on Ru and CO's barrier to burning among O on Rh (with 0.44 of a layer, against the measured 0.5), and the mean absolute error was 0.18 eV (20% of the mean size) in rev-vdW-DF2, 0.33 (37%) in r²SCAN+rVV10, 0.18 (21%) in optB88-vdW and 0.27 (30%) in RPBE. These are too few for a pass.", "A lower arrangement may exist. A fragment that is no step's reactant has seldom had such a start.", "Of 161 random states and tops on covered faces, a search twice as long from another seed found one lower by over 0.1 eV for 29 (18%), by 1.12 eV at most, and only a higher one for 25. It found one for 1 of the 2 that had none.", "In 14 random cases with no spin in the narrower cells, VASP's r²SCAN+rVV10 gave the saddles' heights over their two ends within 0.008 eV of this program's on average (1.0% of their mean size), and 0.04 eV at worst."], "search": "The learned potential PET-MAD relaxed 40 starts, and then 16 changes to the lowest. Another learned potential relaxed the lowest again, with more starts. DFT relaxed 3 of the proposed structures.", "reaction": "SiH4(g) + HCl(g) → SiH2Cl* + 1.5 H2(g)", "its_energy_eV": {"covered": {"rev-vdW-DF2": -1.72, "r²SCAN+rVV10": -1.82, "optB88-vdW": -1.8, "RPBE": -1.24, "range": "0.58 eV, 35% of their mean size (0.10 eV without RPBE)", "signs": "agree"}}, "in_rev-vdW-DF2": {"bonded": "Si to 1 Si", "bonds_to_the_slab_Å": {"Si1–Si(l)": [2.34]}, "own_bonds_Å": {"Si1–H2": 1.49, "Si1–H3": 1.49, "Si1–Cl4": 2.09}, "bader_charge_e": -0.09, "bader_charges_e": {"Si1": 1.94, "H2": -0.64, "H3": -0.64, "Cl4": -0.75}, "work_function_eV": {"the_layer_alone": 4.62, "with_it": 4.47}, "wavenumbers_cm-1": "21 28 61 106 295 451 490 644 754 907 2139 2156", "structure_Å": "Si1 0.00 0.00 5.30; H2 0.87 -0.99 5.98; H3 -1.16 0.33 6.17; Cl4 1.12 1.75 5.05; Si(l) -0.56 -0.54 3.09"}, "notes": ["So that value says nothing of the layer's effect, and isn't given."], "doubts": ["Some of these results are doubtful; see the notes after them."], "notes_on_the_results": {"doubts": ["SiH2Cl* moves distant atoms of the slab or the layer by up to 0.58 Å, so its energy may include a change of the face itself."]}, "run_times": ["a search for a fragment's layers with the learned potential PET-MAD (113 atoms): 2,237 s on 16 vCPUs (AMD EPYC).", "anneals by molecular dynamics, and relaxations with a learned potential, and not DFT (105 atoms): 147 s on one shared H100.", "relaxations with a learned potential, and not DFT, 2 runs (105 to 109 atoms): 1 to 17 s each on one shared H100.", "rev-vdW-DF2 relaxation of a slab in our DFT code, 8 runs (105 to 109 atoms): 83 to 503 s each on 16 vCPUs (AMD EPYC, Intel Xeon).", "rev-vdW-DF2 single point on a slab in our DFT code, with a search for lower electronic states, 6 runs (105 to 109 atoms): 18 to 373 s each on 16 vCPUs (AMD EPYC).", "a search for a fragment's poses with the learned potential PET-MAD (109 atoms): 282 s on 16 vCPUs (Intel Xeon).", "r²SCAN+rVV10 single point on a slab in our DFT code, with a search for lower electronic states, 3 runs (105 to 109 atoms): 227 to 400 s each on 16 vCPUs (Intel Xeon).", "optB88-vdW single point on a slab in our DFT code, with a search for lower electronic states, 3 runs (105 to 109 atoms): 37 to 100 s each on 16 vCPUs (AMD EPYC, Intel Xeon).", "RPBE single point on a slab in our DFT code, with a search for lower electronic states, 3 runs (105 to 109 atoms): 45 to 82 s each on 16 vCPUs (Intel Xeon).", "rev-vdW-DF2 force constants of an adsorbate by finite differences in our DFT code (109 atoms): 365 s on 16 vCPUs (AMD EPYC)."]}